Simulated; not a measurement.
{"formula": "Ga7AlAs8", "space_group": "F-43m", "property": "point defect", "of": {"defect": "Mg on Ga's site", "site": ["Ga", "24g", 0.0002, 0.25, 0.25]}, "method": {"name": "r²SCAN supercell at one k-point, searched from several starting structures in PBEsol, corrected for its size, and set against HSE06's band edges, with the energies of the states that are stable or nearly so from a larger supercell of 128 atoms", "program": "VASP 6.6.1, with our DFT code for the band edges and the permittivity, and pydefect 0.10.1 for the correction", "known_error": "Twenty-four acceptors' levels were 0.26 eV from measured ones on average, and mostly too deep; formation energies were 0.5 eV off for Schottky and Frenkel pairs, nearly all in halides, and a like calculation of neutral oxygen vacancies was 0.8 eV off; those tests had no larger supercell, with which 21 acceptors' error fell from 0.22 to 0.16 eV."}, "notes": ["Only the nearest neighbours are listed, so longer bonds may be left out. An element's sites are numbered in the order in which the structure lists them."], "structure": {"cell": {"a": 11.337}, "sites": [["Ga", "4a", 0, 0, 0], ["Ga", "24g", 0.0002, 0.25, 0.25], ["Al", "4b", 0.5, 0.5, 0.5], ["As", "16e", 0.3751, 0.3751, 0.3751], ["As", "16e", 0.875, 0.875, 0.875]], "relaxed_in": "r²SCAN", "starting_structure": "an ordered model of a disordered alloy, made by putting other elements into a structure from the Materials Project or the Crystallography Open Database and relaxing it with the learned potential PET-OMat"}, "values": {"host_band_gap_eV": 1.46, "stable_charges": [0, -1], "transition_levels": [{"charges": "0/-1", "above_valence_band_eV": 0.04, "below_conduction_band_eV": 1.43, "kind": "shallow acceptor"}], "formation_energy_with_fermi_level_at_valence_band_top_eV": {"0": 1.07, "-1": 1.11}, "formation_energy_with_fermi_level_in_mid_gap_eV": 0.38, "growth_for_these_energies": {"favours_the_defect": "most", "chemical_potentials_from_elements_at_0_K_eV": {"Mg": -1.28, "Ga": -0.85}, "in_equilibrium_with": ["solid AlAs from the Materials Project", "solid Mg₃As₂ from the Materials Project", "solid MgAs₄ from the Materials Project"]}}, "ground_state": {"method": "r²SCAN", "program": "our DFT code", "energy_above_hull_meV_per_atom": 1, "magnetic_order": "none"}, "notes_on_the_results": {"notes": ["Charges from +1 to −1 were calculated, in a supercell of 64 atoms whose images lie 11.3 Å apart. There, at one mean-value k-point, away from Γ, VASP relaxed 15 defect structures with PBEsol, and then, with r²SCAN, the best at each charge that the defect held. A relaxation stops, often at its first step in the second functional, once it is predicted to gain under 4 meV more in the first or 8 meV in the second, and that gain is counted. One that runs out of steps may have up to 50 meV left. The size correction (after Kumagai and Oba) uses a static permittivity of 13.1. Each of two sites of Ga had its own search through the charges. The numbers here are for the site Ga2, on which the defect costs least in r²SCAN, to within 0.05 eV, at a charge of −1.", "Aligned by the mean electrostatic potential, HSE06's valence-band top lies 0.17 eV below r²SCAN's, and its conduction-band bottom 0.23 eV above r²SCAN's, whose gap is 1.06 eV with the supercell's settings. Unless it is said below, a deep level stays put while those edges move, so its depth changes by that edge's shift.", "With r²SCAN, VASP also relaxed the states that are stable or nearly so in a larger supercell, of 128 atoms whose images lie 16.0 Å apart, and corrected them likewise. That changed their energies by +0.02 eV at −1. The results include those changes, while the structures and any other state's energy are the first cell's. Counting from the valence-band top, the first cell alone gave (0/−1) shallow, about 0.036 eV from the valence-band top by a hydrogen-like model.", "The level (0/−1) is shallow: no deeper state of its hole was found by a search that began in PBEsol, and a hydrogen-like model with a calculated band mass of 0.45 free-electron masses binds it by roughly 0.036 eV.", "At a charge of −1, it has 4 As at 2.53 Å, where Ga had 4 As at 2.46 Å.", "These energies put the crystal 1 meV per atom above its competing phases of other formulas, which is within the functional's error, so it is taken as level with them, which narrows the chemical potentials' range or fixes them.", "The levels on the other site are only for information, and are from r²SCAN's energies in the first supercell, counted from HSE06's valence-band top. On Ga1 it costs 0.03 eV more in mid-gap, and has (0/−1) shallow, about 0.036 eV from the valence-band top by a hydrogen-like model.", "With the Fermi level less than 0.35 eV below the conduction-band bottom its energy is below zero, so it would form until it had pushed the Fermi level back.", "The remaining notes are on the crystal's structure and ground state.", "At its size, the gap in r²SCAN is typically 20 to 40% too narrow, by our tests, and can be under half the real one."]}, "run_times": {"this_property": ["Our DFT code, r²SCAN single point (16 atoms, 3×3×3 k-mesh): 10 s on 4 vCPUs (AMD EPYC).", "Our DFT code, HSE06 single point (16 atoms, 4×4×4 k-mesh): 46 s on 16 vCPUs (AMD EPYC).", "Our DFT code, r²SCAN single point with band energies (16 atoms, 4×4×4 k-mesh, bands at 4 k-points): 15 s on 4 vCPUs (AMD EPYC).", "Our DFT code, r²SCAN DFPT Γ-point phonons, permittivity and Born charges with their ground state (16 atoms, 4×4×4 k-mesh, 7×7×7 k-mesh for the density and further k-points of its own for the field's response): 89 s on 16 vCPUs (AMD EPYC).", "pydefect, finite-size charge corrections, 14 runs: 2 to 3 s each on 4 vCPUs (AMD EPYC), summing to 30 s.", "Its runs, timed or not, include those on the perfect crystal, and any on an element, but not those behind its hull of competing phases."]}}